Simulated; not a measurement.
{"formula": "KSbO3", "space_group": "Fd-3m", "property": "refractive index and optical absorption", "method": {"name": "r²SCAN by independent particles, moved to HSE06's gap, without excitons, local fields, phonons or spin–orbit coupling", "program": "dft", "known_error": "In our tests on 54 crystals with direct gaps over 1.2 eV, it missed the refractive index measured below the gap by 3% on average, while Abbe numbers were about a quarter too high, and absorption near the edge was often only half the measured."}, "notes": ["If p, d or f levels of Sb form a band edge, spin–orbit coupling mixes them, which can brighten a weak or forbidden transition, though not one that parity forbids.", "The onsets share the error of HSE06's gap. In our tests on 31 oxides and halides of Zn, Cd, Ga, In, Ge, Sn or Sb, HSE06's gap was nearly always narrower than the measured one, by 0.55 eV on average.", "The remaining notes are on the crystal's structure and ground state.", "A real form can lie above another if it is made at high pressure or temperature. DFT can also misrank two forms, as r²SCAN puts rutile above anatase, and hcp Co above bcc.", "The gap in r²SCAN is typically 20 to 30% too narrow, by our tests."], "caution": "The crystal's structure or ground state is in some doubt; see the notes after the results.", "structure": {"origin_choice": 2, "cell": {"a": 10.491}, "sites": [["K", "16c", 0, 0, 0], ["Sb", "16d", 0.5, 0.5, 0.5], ["O", "48f", 0.4305, 0.125, 0.125]], "relaxed_in": "r²SCAN", "starting_structure": "a calculated one from the Materials Project"}, "values": {"refractive_index_at_long_wavelengths": 1.79, "electronic_permittivity": 3.22, "refractive_index_at_589_nm": 1.83, "abbe_number": 31, "onset_of_direct_absorption_at_1_per_μm_eV": 3.89, "onset_above_band_gap_eV": 0.75, "onset_of_direct_absorption_at_10_per_μm_eV": 4.75, "direct_absorption_at_589_nm_per_μm": 0, "efficiency_of_an_ideal_solar_cell_0.5_μm_thick_by_direct_absorption_percent": 0.1}, "ground_state": {"method": "r²SCAN", "program": "dft", "energy_above_hull_meV_per_atom": 20, "magnetic_order": "none"}, "notes_on_the_results": {"notes": ["Every transition is moved up by 0.96 eV, which makes the least direct gap 3.42 eV, as in HSE06. The band gap in HSE06 is 3.15 eV, and without phonons nothing is absorbed between the two.", "The transition across r²SCAN's least direct gap, at Γ, is forbidden or nearly so: its Kane energy 2|p|²/m is under 0.01 eV. The first transition at that point whose mean Kane energy is 1 eV or more lies 0.47 eV higher.", "Direct absorption that is under 1 per μm, but can still matter in a thick piece, begins at the least direct gap of 3.42 eV.", "Up to 10 eV, the mean ε₂, smoothed by 0.1 eV, has peaks of 1.1 at 5.7 eV and 2.0 at 8.6 eV.", "Sunlight (AM1.5G) offers 1.2 mA/cm² above the band gap of 3.15 eV, of which a film 500 nm thick on a mirror, with no reflection at its front, absorbs 0.0 by direct transitions. With only the radiative loss of a perfect absorber with that gap, a film's efficiency would be 0.1%.", "The remaining notes are on the crystal's structure and ground state.", "The crystal lies 20 meV per atom above another structure of this formula, a measured one (COD 1011292) in space group Pn-3."]}, "run_times": {"this_property": ["HSE06 single point with band energies, 2 runs (20 atoms, 3×3×3 k-mesh): 10 s (bands at 1 k-point) and 15 s (bands at 3 k-points) on 16 vCPUs (AMD EPYC).", "r²SCAN single point with independent-particle optics (20 atoms, 4×4×4 k-mesh, 146 bands, k·p interpolation between the k-points): 44 s on 4 vCPUs (AMD EPYC).", "r²SCAN single point with independent-particle optics (20 atoms, 4×4×4 k-mesh, 1 k-point for the optics, 29 empty bands): 10 s on 4 vCPUs (AMD EPYC).", "Together these used 10 vCPU-minutes."]}}